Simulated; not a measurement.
{"formula": "Rb2ZnCl4", "space_group": "Pnma", "property": "effective masses", "method": {"name": "r²SCAN+rVV10 without spin–orbit coupling or phonons, as the bare bands' conductivity masses, averaged over each edge's carriers at 300 K", "program": "The DFT code and BoltzTraP2 26.3.1", "known_error": "In our tests against HSE06 with spin–orbit coupling, r²SCAN's mean masses were 8% off for the electrons of 12 semiconductors and 13% off for the holes of nine, which were mostly too light."}, "notes": ["A carrier's mass is the harmonic mean over directions.", "The distance to the next band is the least at one k-point, among the states within 0.1 eV of the edge.", "The remaining notes are on the crystal's structure and ground state.", "The gap of a halide in r²SCAN+rVV10 is typically 25 to 35% too narrow, by our tests."], "values": {"electron_mass_mₑ": 0.44, "electron_masses_by_direction_mₑ": {"along a": 0.42, "along b": 0.44, "along c": 0.45}, "electron_density_of_states_mass_mₑ": 0.43, "effective_density_of_conduction_states_at_300_K_per_cm3": 7.2e+18, "conduction_bottom_at": "Γ", "distance_to_the_next_conduction_band_eV": 0.81, "hole_mass_mₑ": 1.6, "hole_masses_by_direction_mₑ": {"along b": 0.61, "along a": 9.4, "along c": 12}, "hole_density_of_states_mass_mₑ": 3.2, "effective_density_of_valence_states_at_300_K_per_cm3": 1.4e+20, "valence_top_at": "Γ", "distance_to_the_next_valence_band_eV": 0.0}, "structure": {"cell": {"a": 9.227, "b": 7.094, "c": 12.514}, "sites": [["Rb", "4c", 0.0199, 0.25, 0.1743], ["Rb", "4c", 0.3728, 0.25, 0.9134], ["Zn", "4c", 0.2737, 0.25, 0.5766], ["Cl", "4c", 0.0163, 0.25, 0.9088], ["Cl", "4c", 0.1851, 0.25, 0.4077], ["Cl", "8d", 0.1758, 0.5061, 0.6543]], "relaxed_in": "r²SCAN+rVV10", "starting_structure": "a calculated one from the Materials Project"}, "ground_state": {"method": "r²SCAN+rVV10", "program": "dft", "energy_above_hull_meV_per_atom": 0, "magnetic_order": "none"}, "notes_on_the_results": {"notes": ["The remaining notes are on the crystal's structure and ground state.", "The crystal's relaxation began in space group Pna2_1 with 28 atoms in the primitive cell, and ended within 0.03 Å of the higher symmetry of space group Pnma."]}, "run_times": {"this_property": ["r²SCAN+rVV10 single point with band energies, 6 runs (28 atoms, 12 k-points): from 10 s (bands at 4 k-points) to 2.3 min (bands at 320 k-points) on 16 vCPUs (AMD EPYC), summing to 7.6 min.", "BoltzTraP2, band interpolation and Boltzmann transport (28 atoms, 14 bands, 249 irreducible k-points): 8 s on 4 vCPUs (AMD EPYC).", "Together these used 2.0 vCPU-hours."]}}